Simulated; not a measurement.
{"formula": "Y12Co6Sb", "space_group": "Im-3", "property": "magnetocrystalline anisotropy and orbital moments", "method": {"name": "r²SCAN with spin–orbit coupling, by second variation with a local stand-in for r²SCAN's exchange–correlation kernel in the spins' response", "program": "dft", "known_error": "We haven't tested its orbital moments against measurements."}, "notes": ["Orbital moments are means over a site's atoms, within atomic spheres, in second variation, and positive where parallel to the atom's spin.", "The finest k-mesh has 125 points, with 246 empty bands and a smearing of 0.1 eV.", "The remaining notes are on the crystal's structure and ground state.", "r²SCAN puts the magnetic metals Cr, Fe and Co too low in energy beside many of their compounds, so one that has been made can seem unstable, most of all where that element is among its competing phases.", "r²SCAN can give a metal moments that are too large, or that the real one lacks, and can choose the wrong order."], "structure": {"cell": {"a": 9.729}, "sites": [["Y", "24g", 0, 0.1946, 0.3036], ["Co", "12e", 0.1109, 0, 0.5], ["Sb", "2a", 0, 0, 0]], "relaxed_in": "r²SCAN", "starting_structure": "a calculated one from the Alexandria database"}, "values": {"anisotropy_constant_MJ_per_m3": null, "orbital_moments_μB": {"spins along a": {"Y": -0.003, "Co": 0.043}}}, "ground_state": {"method": "r²SCAN", "program": "dft", "energy_above_hull_meV_per_atom": 16, "magnetic_order": "ferrimagnetic"}, "notes_on_the_results": {"notes": ["Spin–orbit coupling is added to the collinear state by second variation. In r²SCAN the spin moments within atomic spheres are Y −0.12, Co 0.95 μB.", "The crystal and its order are cubic, so to second order in the coupling no direction is favoured. The fourth-order constant that is left isn't calculated. In a metal it is usually some hundredths of a MJ/m³, but can be much more where an atom has a large orbital moment."]}, "run_times": {"this_property": ["r²SCAN single point with force-theorem magnetic anisotropy (19 atoms, 5×5×5 k-mesh, spin-polarised): 46 s on 16 vCPUs (AMD EPYC)."]}}